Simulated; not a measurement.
{"material": "amorphous SiO₂/largely crystalline HfO₂ with an oxide layer of P, at 10.9×10¹⁴ cations/cm²", "family": "thinner and thicker dipole layers between amorphous silica and largely crystalline hafnia", "design": {"dopant": "P", "codopant": null, "share": 50, "cations": 12}, "added_cations_1e14_per_cm2": {"P": 10.88}, "method": "Learned potentials made this structure. NEP89 quenched the two films, and PET-MAD relaxed them, and then, with every mass set to 25 u, melted the middle of the stack at 5000 K, held it at 3200 K for 4.5 ps, cooled it to 1400 K in 9 ps and then to 100 K, and relaxed it. r²SCAN at 500 eV (PAW, Γ point, dipole correction) then relaxed it for up to 12 steps, towards 0.12 eV/Å. Atoms tagged 0 stayed where the potentials put them, and those tagged 2 moved as one body. The undoped stacks' and crystalline oxides' values were calculated beforehand in the DFT code, with the same PAW files. A threshold shift is the vacuum step of a blank, which is the same stack with a layer of HfO₂, less this stack's. In trials with P alone, at eight cations a cell, no chain of bonds joined the silica to the hafnia in 3 of 16 cells. The shift of such a cell is that of two separate faces with the oxide between them, and not of a bonded gate stack. The blank's layer has as many cations as this one. What HSE06 adds to the blank is taken from a blank with eight. No cell was tested for whether bonds still join the silica to the hafnia.", "check_against_measurements": "At this dose the method failed its check. With La, Al and Y, mean shifts from the blank were 0.37 V off, where predicting no shift gives 0.29, though the three came out in the measured order. From the stack with no layer, which wasn't the check's zero, they were 0.20 V off. The measured values were interpolated or scaled from other doses, and the other elements and quantities are unchecked at this one. No measured shift was compared for P.", "limits": "There is no silicon channel, gate metal or fixed charge, and the layer was put at the interface by hand. The potentials have no explicit long-range electrostatics. PET-MAD's energies favour large dipoles more than r²SCAN's do, so it probably exaggerates differences between layers. The slab's free faces can set its gap. The melt's height is fixed by an assumed volume for each oxide, which the added thickness mostly repeats.", "note": "This is one small glass. Its step scatters from glass to glass by 0.6 to 1.2 V, depending on the layer, so only the mean of many is a prediction. A state's shares are as the DFT code divides it among the atoms, and another division would give other shares.", "zero_of_the_shifts": "The blank only adds HfO₂ to HfO₂, which should shift nothing, yet its vacuum step lies 0.41 ± 0.05 V from that of the stack with no layer, for an unknown cause. So the zero of these shifts is unsure by about that much, and those from the blank were mostly more negative than the measured ones.", "threshold_shift_of_all_cells_V": {"mean": -1.039, "standard_error": 0.156, "cells": 119, "mean_from_the_stack_with_no_layer": -0.634}, "left_out_of_the_mean_because": "the gap was under 0.2 eV", "r2SCAN": {"vacuum_step_hafnia_less_silica_eV": -4.602, "slab_gap_eV": 0.002, "highest_filled_state_shares": {"O": 0.97, "Si": 0.03, "Hf": 0.0, "P": 0.0}, "lowest_empty_state_shares": {"O": 0.38, "Si": 0.0, "Hf": 0.61, "P": 0.01}, "threshold_shift_V": 3.46, "largest_force_left_eV_per_angstrom": 0.361, "dopants": {"P": {"effective_coordination_number": 3.78, "oxygen_bond_angstrom": 1.534, "share_of_its_oxygens_on_Si": 0.1, "share_of_its_oxygens_on_Hf": 0.6}}, "Si_O_Si_bridges": 46, "oxygens_on_one_Si": 5, "O_O_bonds": 0}, "structure_from_the_learned_potentials": {"cell_angstrom": [10.5, 10.5, 33.0], "elements": "O O O O O O Si O Si Si Si O O O O O Si Si Si O O O O O O Si Si Si O O O Si O O O O Si O O O O Si O O O O Si Si O O Si Si O O Si O O O O O Si Si Si Si O O O Si O O O Si O O Hf O O Hf O Hf O O O Hf O Hf O O O O Hf O Hf Hf Hf Hf O O O O O O Hf O O O Hf O Hf O O O O Hf O O Hf Hf O O O Hf O O Hf O Hf O O O Hf Hf O O O Hf Hf O O O O Hf O O O O O P O P P P P P O O O O O O O P O O O O O O O O P O O P O O O O O P O O O P P O", "tags": "101110011011010001010010011000100001011110010000100011110011111001010101211122122221221112212111211211222111121122221212211221122111221221112221111111111111111111111111111111111111111111", "positions_angstrom": [[7.727, 2.642, 10.048], [5.072, 6.774, 6.795], [5.743, 5.974, 10.179], [7.839, 4.476, 11.935], [1.514, 8.331, 12.154], [7.881, 7.636, 6.458], [1.552, 8.604, 6.8], [5.867, 8.426, 11.238], [4.174, 5.598, 10.088], [4.148, 9.952, 6.632], [8.435, 0.226, 11.992], [3.424, 6.874, 10.782], [2.979, 3.093, 6.702], [3.62, 2.266, 12.758], [3.766, 5.393, 8.524], [9.77, 1.144, 8.889], [4.413, 2.364, 6.933], [5.888, 9.202, 12.675], [8.202, 1.289, 9.293], [3.951, 4.241, 10.946], [1.189, 4.68, 8.284], [5.832, 3.13, 6.625], [1.959, 0.341, 12.415], [2.469, 7.542, 7.664], [9.342, 5.638, 5.736], [2.61, 7.17, 12.15], [3.518, 0.734, 12.208], [9.357, 4.074, 6.183], [6.7, 7.83, 8.649], [0.802, 9.751, 7.664], [1.101, 6.062, 10.482], [0.252, 5.694, 9.145], [4.373, 0.968, 6.085], [9.897, 6.681, 8.144], [2.63, 5.498, 6.202], [8.0, 6.98, 10.864], [3.447, 0.871, 9.087], [8.402, 1.811, 12.378], [0.747, 9.83, 10.212], [5.953, 2.816, 12.046], [8.286, 4.633, 16.032], [7.42, 2.819, 6.905], [1.883, 1.278, 8.903], [4.619, 4.705, 13.442], [0.444, 3.66, 6.095], [4.423, 2.023, 8.522], [1.805, 4.212, 6.827], [0.62, 0.262, 8.903], [5.957, 8.239, 14.069], [3.784, 10.035, 8.225], [9.432, 7.019, 6.604], [6.34, 7.835, 7.072], [4.616, 10.2, 12.842], [9.468, 4.994, 9.902], [6.565, 7.371, 10.209], [3.72, 7.318, 13.302], [8.34, 2.939, 5.497], [7.462, 1.465, 7.838], [6.197, 6.799, 13.804], [3.827, 0.652, 10.623], [4.526, 3.523, 12.294], [8.728, 5.585, 11.204], [4.662, 6.218, 13.984], [3.541, 6.37, 7.25], [8.438, 3.956, 7.581], [8.005, 0.09, 10.389], [2.795, 9.296, 5.927], [7.498, 2.932, 11.621], [5.598, 9.187, 6.507], [9.886, 10.081, 12.357], [0.24, 7.899, 6.061], [0.892, 9.794, 11.814], [7.786, 3.034, 25.485], [6.756, 7.677, 18.011], [2.403, 6.24, 23.406], [6.7, 5.317, 20.932], [7.785, 10.035, 25.485], [3.947, 1.28, 25.982], [8.612, 4.786, 23.785], [1.282, 6.529, 27.077], [7.829, 1.282, 27.442], [10.314, 6.531, 25.683], [10.313, 3.031, 25.685], [5.128, 1.534, 21.826], [2.576, 4.78, 27.453], [1.282, 3.029, 27.078], [0.487, 5.656, 20.134], [0.494, 1.139, 20.3], [9.023, 1.364, 23.905], [7.829, 4.782, 27.44], [6.536, 3.029, 27.072], [5.318, 8.03, 20.041], [9.199, 4.78, 25.97], [2.373, 3.095, 23.39], [1.413, 4.982, 18.434], [5.003, 8.028, 22.051], [0.136, 1.28, 27.498], [9.007, 8.268, 23.889], [3.692, 1.32, 23.804], [5.39, 1.279, 27.503], [3.263, 0.552, 18.926], [3.692, 6.314, 21.832], [1.282, 10.029, 27.078], [0.135, 4.781, 27.499], [2.536, 6.533, 25.496], [3.728, 4.676, 23.854], [7.692, 5.828, 17.68], [5.946, 3.288, 23.077], [1.43, 1.213, 18.491], [10.312, 10.03, 25.686], [4.268, 10.035, 22.074], [3.58, 3.055, 21.811], [5.06, 10.03, 25.69], [6.536, 6.529, 27.071], [2.577, 1.283, 27.454], [5.389, 8.279, 27.503], [2.791, 10.103, 23.373], [9.199, 1.28, 25.97], [1.443, 9.733, 21.628], [2.534, 3.034, 25.494], [7.787, 6.534, 25.485], [4.999, 4.718, 22.047], [6.831, 8.632, 22.587], [2.577, 8.282, 27.451], [3.949, 8.28, 25.98], [5.9, 6.364, 23.041], [7.881, 6.647, 23.322], [5.389, 4.78, 27.503], [7.828, 8.281, 27.439], [10.281, 4.434, 17.408], [8.089, 10.056, 23.364], [7.88, 2.943, 23.331], [0.135, 8.279, 27.5], [5.06, 3.03, 25.69], [0.0, 5.701, 15.29], [6.536, 10.029, 27.072], [9.2, 8.28, 25.969], [10.466, 8.093, 20.29], [1.805, 3.116, 18.701], [3.573, 8.234, 23.748], [5.061, 6.529, 25.688], [3.947, 4.779, 25.981], [2.534, 10.036, 25.496], [9.158, 6.479, 21.707], [5.762, 3.2, 20.488], [5.468, 0.654, 20.051], [3.27, 5.198, 17.672], [9.804, 1.533, 15.881], [8.406, 1.3, 15.603], [0.399, 0.48, 21.644], [0.779, 5.188, 11.83], [4.389, 5.996, 17.05], [5.458, 8.213, 18.542], [1.213, 9.76, 15.779], [7.284, 9.984, 12.813], [9.02, 7.116, 16.691], [8.818, 6.548, 19.234], [7.622, 4.145, 18.909], [1.237, 4.66, 23.168], [5.199, 1.647, 17.674], [10.338, 1.69, 17.305], [10.459, 7.061, 16.26], [4.306, 7.404, 17.782], [0.296, 0.473, 15.18], [2.524, 8.046, 20.131], [1.214, 9.977, 17.293], [10.238, 3.1, 15.252], [9.556, 10.386, 21.895], [1.874, 5.806, 12.738], [0.29, 8.372, 15.488], [1.369, 8.201, 21.0], [8.169, 3.272, 21.255], [1.214, 7.481, 22.329], [9.779, 4.41, 15.952], [2.457, 9.615, 15.052], [5.741, 5.37, 17.265], [4.127, 6.214, 15.563], [0.791, 3.738, 11.716], [9.942, 5.883, 12.297], [9.785, 6.598, 20.36], [1.168, 1.234, 22.772], [5.206, 9.658, 18.088], [6.792, 0.968, 22.71], [7.133, 3.948, 20.334], [4.802, 0.658, 18.657], [0.991, 6.791, 17.333]]}, "structure_after_r2SCAN": {"cell_angstrom": [10.5, 10.5, 33.0], "elements": "O O O O O O Si O Si Si Si O O O O O Si Si Si O O O O O O Si Si Si O O O Si O O O O Si O O O O Si O O O O Si Si O O Si Si O O Si O O O O O Si Si Si Si O O O Si O O O Si O O Hf O O Hf O Hf O O O Hf O Hf O O O O Hf O Hf Hf Hf Hf O O O O O O Hf O O O Hf O Hf O O O O Hf O O Hf Hf O O O Hf O O Hf O Hf O O O Hf Hf O O O Hf Hf O O O O Hf O O O O O P O P P P P P O O O O O O O P O O O O O O O O P O O P O O O O O P O O O P P O", "tags": "101110011011010001010010011000100001011110010000100011110011111001010101211122122221221112212111211211222111121122221212211221122111221221112221111111111111111111111111111111111111111111", "positions_angstrom": [[7.722, 2.622, 10.059], [5.072, 6.774, 6.795], [5.762, 5.964, 10.164], [7.977, 4.403, 11.951], [1.616, 8.352, 12.173], [7.881, 7.636, 6.458], [1.552, 8.604, 6.8], [5.876, 8.445, 11.214], [4.195, 5.581, 10.088], [4.148, 9.952, 6.632], [8.456, 0.17, 11.993], [3.446, 6.868, 10.76], [2.979, 3.093, 6.702], [3.675, 2.312, 12.788], [3.766, 5.393, 8.524], [9.77, 1.144, 8.889], [4.413, 2.364, 6.933], [5.906, 9.162, 12.703], [8.202, 1.289, 9.293], [3.963, 4.226, 10.933], [1.189, 4.68, 8.284], [5.832, 3.13, 6.625], [2.009, 0.36, 12.432], [2.469, 7.542, 7.664], [9.342, 5.638, 5.736], [2.703, 7.16, 12.167], [3.575, 0.785, 12.212], [9.357, 4.074, 6.183], [6.7, 7.83, 8.649], [0.802, 9.751, 7.664], [1.117, 6.076, 10.458], [0.252, 5.694, 9.145], [4.373, 0.968, 6.085], [9.897, 6.681, 8.144], [2.63, 5.498, 6.202], [8.015, 6.975, 10.836], [3.447, 0.871, 9.087], [8.386, 1.751, 12.393], [0.788, 9.834, 10.212], [5.975, 2.865, 12.052], [8.858, 4.663, 16.016], [7.42, 2.819, 6.905], [1.883, 1.278, 8.903], [4.647, 4.841, 13.403], [0.444, 3.66, 6.095], [4.423, 2.023, 8.522], [1.805, 4.212, 6.827], [0.62, 0.262, 8.903], [5.844, 8.107, 13.956], [3.784, 10.035, 8.225], [9.432, 7.019, 6.604], [6.34, 7.835, 7.072], [4.687, 10.25, 12.812], [9.483, 5.0, 9.912], [6.569, 7.37, 10.214], [3.8, 7.248, 13.303], [8.34, 2.939, 5.497], [7.462, 1.465, 7.838], [6.732, 6.148, 13.439], [3.832, 0.682, 10.621], [4.565, 3.619, 12.34], [8.739, 5.593, 11.222], [5.19, 6.463, 13.789], [3.541, 6.37, 7.25], [8.438, 3.956, 7.581], [8.029, 0.073, 10.387], [2.795, 9.296, 5.927], [7.518, 2.906, 11.638], [5.598, 9.187, 6.507], [9.939, 10.071, 12.357], [0.24, 7.899, 6.061], [0.956, 9.796, 11.81], [8.458, 2.73, 25.391], [7.482, 7.743, 18.005], [3.135, 6.035, 23.279], [7.695, 5.151, 21.236], [8.457, 9.731, 25.392], [4.619, 0.976, 25.889], [9.341, 4.472, 23.706], [1.954, 6.225, 26.984], [8.502, 0.978, 27.349], [10.986, 6.227, 25.59], [10.985, 2.727, 25.592], [5.753, 1.266, 21.931], [3.249, 4.476, 27.36], [1.954, 2.725, 26.984], [1.239, 5.538, 19.94], [1.044, 1.106, 20.194], [9.745, 1.057, 23.827], [8.501, 4.478, 27.347], [7.208, 2.725, 26.978], [6.012, 7.963, 19.991], [9.871, 4.476, 25.876], [3.061, 2.838, 23.28], [2.131, 4.94, 18.206], [5.741, 7.791, 21.999], [0.808, 0.976, 27.404], [9.704, 7.95, 23.819], [4.377, 1.061, 23.73], [6.062, 0.975, 27.41], [3.739, 0.42, 18.644], [4.427, 6.042, 21.73], [1.954, 9.725, 26.984], [0.807, 4.477, 27.406], [3.208, 6.229, 25.403], [4.426, 4.44, 23.796], [8.361, 5.869, 17.636], [6.663, 2.988, 23.079], [1.911, 1.175, 18.331], [10.984, 9.725, 25.593], [5.183, 9.756, 22.202], [4.315, 2.86, 21.771], [5.732, 9.726, 25.597], [7.208, 6.224, 26.978], [3.249, 0.979, 27.361], [6.061, 7.974, 27.409], [3.468, 9.741, 23.233], [9.872, 0.976, 25.877], [2.294, 9.724, 21.233], [3.206, 2.73, 25.401], [8.459, 6.23, 25.391], [5.77, 4.495, 22.06], [7.658, 8.306, 22.387], [3.249, 7.978, 27.358], [4.621, 7.975, 25.887], [6.582, 6.145, 23.091], [8.602, 6.319, 23.133], [6.061, 4.475, 27.409], [8.5, 7.977, 27.346], [10.958, 4.423, 17.223], [8.844, 9.74, 23.212], [8.599, 2.62, 23.214], [0.807, 7.974, 27.406], [5.732, 2.726, 25.597], [0.504, 5.714, 15.127], [7.208, 9.724, 26.979], [9.872, 7.976, 25.876], [11.265, 7.963, 20.251], [2.432, 3.04, 18.43], [4.393, 7.897, 23.743], [5.733, 6.225, 25.595], [4.619, 4.475, 25.888], [3.206, 9.732, 25.402], [10.111, 6.285, 21.696], [6.513, 3.255, 20.454], [5.731, 0.68, 20.07], [4.015, 5.259, 17.674], [10.236, 1.563, 15.777], [8.813, 1.392, 15.625], [1.124, 0.341, 21.476], [0.791, 5.237, 11.815], [5.081, 6.068, 16.941], [6.152, 8.238, 18.495], [1.643, 9.794, 15.697], [7.35, 9.884, 12.838], [9.706, 7.13, 16.698], [9.5, 6.544, 19.267], [8.376, 4.207, 18.962], [1.986, 4.456, 23.015], [5.753, 1.72, 17.724], [10.855, 1.747, 17.171], [11.088, 7.039, 16.104], [5.02, 7.482, 17.708], [0.648, 0.439, 15.093], [3.298, 7.773, 19.994], [1.531, 9.935, 17.221], [10.691, 3.097, 15.093], [10.386, 10.074, 21.824], [1.887, 5.832, 12.72], [0.868, 8.352, 15.325], [2.199, 8.129, 20.865], [8.922, 2.972, 21.164], [2.142, 7.62, 22.321], [10.334, 4.419, 15.814], [2.95, 9.824, 15.092], [6.437, 5.454, 17.251], [4.772, 6.282, 15.515], [0.774, 3.783, 11.76], [9.967, 5.952, 12.284], [10.576, 6.481, 20.284], [1.852, 1.064, 22.632], [5.914, 9.71, 18.13], [7.576, 0.694, 22.574], [7.942, 3.855, 20.362], [5.277, 0.657, 18.588], [1.698, 6.723, 17.089]]}, "run_times": ["melt and quench of 2 cells with the learned potential PET-MAD, 64 runs (186 atoms): 3,452 to 8,199 s each on 4 vCPUs (AMD EPYC, Intel Xeon).", "r²SCAN relaxation, 126 runs (186 atoms): 158 to 898 s each on 16 vCPUs (AMD EPYC, Intel Xeon).", "HSE06 single point, 4 runs (186 atoms): 742 to 1,096 s each on 16 vCPUs (AMD EPYC)."]}